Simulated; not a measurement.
{"film": "amorphous In–Ga–Zn oxide (In:Ga:Zn = 2:1:1)", "defect": "an added O₂ molecule", "series": "O₂ molecules in amorphous In–Ga–Zn oxide (In:Ga:Zn = 2:1:1), from site to site", "method": "Plane-wave PAW DFT in our DFT code, at the one k-point (¼, ¼, ¼) and at the film's own fixed lattice. r²SCAN found the structures, with the middle of a smooth cutoff at 330 eV in the searches and then at 540 eV. HSE06, DD-PBE0 and HISS are single points at those structures, at 510 eV. DD-PBE0 has 1/ε∞ = 0.267 of exact exchange, by the film's calculated ε∞, and HISS is a double range-separated hybrid. An even number of electrons was relaxed without spin, and then tested for a lower magnetic state in r²SCAN, but not in the hybrids. \"HSE06, relaxed\" is no single point, but has each structure converged again in HSE06. At each charge DFT relaxed starting structures about the site. Where a first round of those gave a form of the wanted sort, with an even number of electrons, a learned potential proposed more. The lowest form of that sort was taken, which needn't be the lowest in the cell. Where hops were searched, it then settled, step by step, into any lower minimum that it reaches with its charge kept, either over less than 0.2 eV or, if that minimum is no hop away, by a way no higher than its lowest hop. The film wasn't annealed about it. The two added O stay bonded: as a molecule at 0, a superoxide at −1 and a peroxide at −2. Unlike other even forms, the molecule was relaxed with spin, as a triplet, and has to keep at least 1.4 of its spin of 2 on its own atoms. Two separate added O may lie lower, and so may the charge −4, as two oxide ions. The first starts lay within about 3.5 Å of the chosen O, and were followed wherever they relaxed to. No dispersion correction was added, which would lower a molecule's energy in the film. Its turning and rattling are treated as harmonic vibrations, which is crude in a wide void. A formation energy has the Fermi level at the same method's conduction edge, counts O from ½O₂ at rest, and has Kumagai and Oba's correction for a charge's images. A level (q/q′) is the Fermi level at which those charges' lowest forms tie. Unless they say otherwise, levels are counted from the same method's conduction edge in the perfect cell, with its atoms at rest, so a positive one is in the band. The valence edge is that cell's highest filled level, and a level under it means that the holes would rather be in the band. Two charges' forms may lie at different places, and what is calculated from both then includes the energy of that move. The edges are from a 2×2×2 mesh through Γ. Electrons that spread over more than a quarter of the atoms are the band's, and give no value. Atoms' charges and spins, lengths and harmonic wavenumbers are r²SCAN's, the last with all but the defect's own atoms held. A free energy adds the ideal gases, those atoms' modes and an O₂'s spin states, less the chosen O's three modes for each O of the film that those atoms include or replace, and no other change in the film's vibrations or edges. To see whether the glass itself had relaxed, each of r²SCAN's forms was undone and relaxed, which can miss a gain. A form one hop away wasn't, and may include one. It's the end of a hop that was recorded, and others may end lower. In, Ga and Zn count as bonded to O, F or N within 2.65, 2.35 and 2.5 Å, and to Cl within 0.35 more. Two anions are bonded within 2.1 Å, or 2.3 with Cl. A metal's count of O leaves out an added O₂. Its bond to O is broken or made if it passes that length by 0.15 Å on both sides. Coordinates are in Å from the middle of the defect's anions, or from the O that has most of a lone hole, as are a form's distances to the chosen site and to other forms. The film's change leaves out any atom that is added or taken out, with its bonds.", "film's_making": "The film is modelled by 8 cubic, periodic and stoichiometric cells of 171 atoms, with no surface and no hydrogen of their own. A learned potential cooled each from a melt, at 10 K/ps from 1,900 to 700 K, at no pressure. r²SCAN relaxed the cells to zero pressure, though a cube keeps a shear stress of about 1 GPa, and aged them: it put a vacancy (neutral, and +2) or a proton at each O, or a hydride beside each metal atom, relaxed, undid that and relaxed again, and kept any form that was over 0.04 eV lower with no O–O or metal–metal bond. A wider search can still find lower ones. A sputtered or ALD film isn't made so, and its structure may differ.", "known_errors": "At 30 sites of ten such defects in three compositions, r²SCAN's search was repeated with up to twice the starts and other random shakes. Of their 55 forms, 51 kept their energy within 0.05 eV. The other four differed by 0.3 to 0.5 eV (20 to 35% of r²SCAN's mean gap), two each way, so a search can miss a lower form. In cells four times as large, relaxed again in r²SCAN at the lower cutoff and with no new search, 55 formation energies moved by 0.13 eV, and 39 levels by 0.12 (root mean squares; both about 9% of that gap). Those of charged added O, of two holes and of two trapped electrons moved by up to 0.5. At the same structures, 16 r²SCAN levels differed in VASP by 0.04 eV, and 47 formation energies by 0.08 (root mean squares; 3 and 6% of that gap). From each method's conduction edge, 27 two-electron levels of added O, and of N, F or Cl in an O's place, lay on average 0.60 eV higher in r²SCAN than in the RPA with G₀W₀'s edge, and 0.42 higher in HSE06 (20 and 14% of G₀W₀'s gap). DD-PBE0's and HISS's differed from the RPA's by 2 and 4% of it (root mean squares).", "lab_check": "No energy or level of this defect in an amorphous film was compared with a measurement, so those and their trends with composition are unchecked. We found no sound measured energy of a peroxide of In, Ga or Zn. In crystals, the enthalpies of making Li₂O₂, SrO₂ and BaO₂ from their metals' oxides and O₂ were compared with measured ones, at 298 K and with r²SCAN's harmonic modes. HSE06's were too high by 0.29 eV for each added O (a root mean square; 49% of their size), which misses our bar of 0.2 eV, DD-PBE0's by 49%, HISS's by 41% and r²SCAN's by 27%. HSE06's changes between metals were off by 17% of the measured changes, within our bar of 50%. HSE06's gap of amorphous InGaZnO₄ is 21% under measured ones, and DD-PBE0's and HISS's are 8 to 9% over.", "cell": {"atoms": "In36 Ga18 Zn18 O99", "side_Å": 13.0, "film's_density_g/cm³": 6.1}, "site": "cell 3, site 142, an O that was chosen beside its cell's widest void", "cell's_gap_eV": {"r²SCAN": 1.32, "HSE06": 2.39, "DD-PBE0": 3.25, "HISS": 3.36, "HSE06, relaxed": 2.46}, "calculated_static_permittivity_in_the_correction": 13.8, "charges": [{"charge": "0", "starting_structures": "28, of which 3 shared their charge with a band, or had another spin on the molecule", "it_is": "a triplet O₂ molecule", "bonds": ["O–O at 1.217 Å"], "its_anions": [{"atom": "O", "its_metals_(and_how_many_O_each_has)": "none", "Bader_charge_e": -0.05, "spin": 0.92}, {"atom": "O", "its_metals_(and_how_many_O_each_has)": "Zn at 2.49 Å (4 O)", "Bader_charge_e": -0.1, "spin": 0.86}], "from_the_chosen_site_Å": 2.42, "film's_change": {"furthest_move": "O by 0.27 Å"}, "its_own_atoms'_wavenumbers_cm⁻¹": [1496, 239, 212, 188, 147, 90], "formation_energy_eV": {"r²SCAN": 0.8, "HSE06": 1.28, "DD-PBE0": 1.26, "HISS": 1.21, "HSE06, relaxed": 1.28}, "to_add_for_a_free_energy_eV": {"against": "0.2 bar of O₂", "100 °C": 0.65, "250 °C": 0.88}}, {"charge": "−1", "starting_structures": "15, of which 1 shared their charge with a band, or had another spin on the molecule", "it_is": "a superoxide ion", "bonds": ["O–O at 1.318 Å"], "its_anions": [{"atom": "O", "its_metals_(and_how_many_O_each_has)": "Zn at 2.12 Å (4 O), In at 2.38 Å (5 O)", "Bader_charge_e": -0.44, "spin": 0.41}, {"atom": "O", "its_metals_(and_how_many_O_each_has)": "Ga at 2.32 Å (4 O)", "Bader_charge_e": -0.35, "spin": 0.52}], "from_the_chosen_site_Å": 2.67, "film's_change": {"furthest_move": "O by 0.87 Å", "move_over_0.5_Å": "2 O", "bonds_broken": "1 In–O and 1 Zn–O", "bonds_made": "1 In–O and 1 Zn–O"}, "atoms_within_3.5_Å_xyz": "O -0.63 0.15 -0.14; O 0.63 -0.15 0.14; Zn -1.56 -0.44 -1.94; Ga 1.82 -0.77 -1.75; O 0.14 -1.51 -2.19; O -0.55 0.56 2.63; In -2.29 0.77 1.45; Ga 0.49 1.98 2.09; O 2.08 1.09 -1.77; O 0.53 -2.54 1.48; Zn 2.65 1.60 0.05; O -3.06 0.21 -0.59; O 2.16 1.34 1.85; O -0.41 3.07 0.92; In 0.71 -1.14 2.95; O 2.94 -1.74 -0.70", "its_own_atoms'_wavenumbers_cm⁻¹": [1182, 477, 280, 237, 188, 125], "highest_filled_Kohn–Sham_level,_where_it's_over_the_valence_edge_and_lies_at_the_defect,_from_the_conduction_edge_eV": {"r²SCAN": -0.57, "HSE06": -1.73, "DD-PBE0": -2.6, "HISS": -2.76, "HSE06, relaxed": -1.66}, "formation_energy_eV": {"r²SCAN": 0.43, "HSE06": 0.63, "DD-PBE0": 0.23, "HISS": 0.0, "HSE06, relaxed": 0.58}, "of_which_the_images'_correction_in_r²SCAN_eV": 0.07, "to_add_for_a_free_energy_eV": {"against": "0.2 bar of O₂", "100 °C": 0.7}}, {"charge": "−2", "starting_structures": "40", "it_is": "a peroxide ion", "bonds": ["O–O at 1.486 Å"], "its_anions": [{"atom": "O", "its_metals_(and_how_many_O_each_has)": "Zn at 2.04 Å (3 O), Zn at 2.26 Å (4 O), In at 2.48 Å (5 O)", "Bader_charge_e": -0.72}, {"atom": "O", "its_metals_(and_how_many_O_each_has)": "Ga at 2.08 Å (4 O), In at 2.29 Å (5 O)", "Bader_charge_e": -0.73}], "from_the_chosen_site_Å": 2.35, "film's_change": {"furthest_move": "Zn by 1.26 Å", "move_over_0.5_Å": "2 Zn, 1 In and 1 O", "bonds_broken": "3 In–O and 1 Zn–O", "bonds_made": "1 In–O and 1 Zn–O"}, "atoms_within_3.5_Å_xyz": "O -0.63 0.36 -0.17; O 0.63 -0.36 0.17; Zn 0.01 1.53 -1.71; Ga 1.57 -0.92 -1.59; Zn -1.81 -0.63 -1.82; In 0.79 -0.78 2.42; O -0.12 -1.66 -2.12; O 1.84 1.00 -1.71; Zn 2.39 1.45 0.17; O -0.81 0.58 2.64; In -2.51 0.63 1.42; O 1.81 1.27 1.99; Ga 0.17 2.07 2.17; O 0.26 -2.66 1.73; O -3.23 -0.08 -0.52; O -0.69 3.14 1.01; O 2.72 -1.93 -0.56; O -1.24 0.78 -3.08", "its_own_atoms'_wavenumbers_cm⁻¹": [861, 500, 384, 269, 255, 234], "highest_filled_Kohn–Sham_level,_where_it's_over_the_valence_edge_and_lies_at_the_defect,_from_the_conduction_edge_eV": {"r²SCAN": -0.47, "HSE06": -1.61, "DD-PBE0": -2.48, "HISS": -2.64, "HSE06, relaxed": -1.57}, "formation_energy_eV": {"r²SCAN": 0.41, "HSE06": 0.45, "DD-PBE0": -0.32, "HISS": -0.54, "HSE06, relaxed": 0.35}, "of_which_the_images'_correction_in_r²SCAN_eV": 0.21, "to_add_for_a_free_energy_eV": {"against": "0.2 bar of O₂", "100 °C": 0.75}}], "between_the_charges'_forms_in_r²SCAN_Å": {"0 and −1": 0.3, "0 and −2": 0.2, "−1 and −2": 0.3}, "levels_from_the_conduction_edge_eV": {"(0/−2)": {"r²SCAN": -0.2, "HSE06": -0.41, "DD-PBE0": -0.79, "HISS": -0.88, "HSE06, relaxed": -0.46}, "(0/−1)": {"r²SCAN": -0.37, "HSE06": -0.64, "DD-PBE0": -1.03, "HISS": -1.21, "HSE06, relaxed": -0.7}, "(−1/−2)": {"r²SCAN": -0.02, "HSE06": -0.18, "DD-PBE0": -0.55, "HISS": -0.55, "HSE06, relaxed": -0.23}}, "correlation_energy_U,_the_second_electron's_level_less_the_first's_eV": {"r²SCAN": 0.35, "HSE06": 0.46, "DD-PBE0": 0.48, "HISS": 0.66, "HSE06, relaxed": 0.47}, "stablest_of_these_charges_at_the_conduction_edge,_before_any_hop": {"r²SCAN": "−2", "HSE06": "−2", "DD-PBE0": "−2", "HISS": "−2", "HSE06, relaxed": "−2"}, "those_methods_agree_on_it": true, "note_on_the_runs": "A run of rough relaxations has up to four, with the time of all and the steps of the longest.", "run_times": ["rough r²SCAN relaxations of a search, in our DFT code, 8 runs (171 to 173 atoms): 52 to 2,651 s each on 8 vCPUs (AMD EPYC, Intel Xeon).", "rough r²SCAN relaxations of a search, in our DFT code, 31 runs (171 to 173 atoms): 87 to 3,416 s each on 4 vCPUs (AMD EPYC, AMD EPYC 9755, Intel Xeon).", "relaxations with a learned potential, and not DFT, 2 runs (173 atoms): 7 to 8 s each on one shared H100.", "r²SCAN relaxation and single point, in our DFT code, 2 runs (173 atoms): 310 to 591 s each on 16 vCPUs (AMD EPYC).", "single points in HSE06, DD-PBE0, HISS, with the search for lower states, in our DFT code, 5 runs (173 atoms): 42 to 245 s each on one H100.", "HSE06 relaxation and single point, in our DFT code, 5 runs (173 atoms): 23 to 85 s each on one H100.", "r²SCAN force constants by finite differences, in our DFT code, 6 runs (171 to 173 atoms): 285 to 1,196 s each on 8 vCPUs (AMD EPYC, AMD EPYC 9755).", "r²SCAN relaxation and single point, in our DFT code, 6 runs (171 to 173 atoms): 221 to 975 s each on 8 vCPUs (AMD EPYC, AMD EPYC 9755, Intel Xeon).", "the molecule O₂ in each method, in our DFT code (2 atoms): 291 s on 8 vCPUs (AMD EPYC).", "single points in HSE06, DD-PBE0, HISS, with the search for lower states, in our DFT code (171 atoms): 40 s on one H200.", "HSE06 relaxation and single point, in our DFT code (171 atoms): 24 s on one H200.", "single points in r²SCAN, HSE06, DD-PBE0, HISS, with the search for lower states, in our DFT code (171 atoms): 134 s on one H200.", "single points in HSE06, with the search for lower states, in our DFT code (171 atoms): 36 s on one H200."]}